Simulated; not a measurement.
{"formula": "Sr7GeN6", "space_group": "Pbcn", "property": "point defect", "of": {"defect": "N on Ge's site"}, "method": {"name": "r²SCAN supercell at one k-point, searched from several starting structures in PBEsol, corrected for its size, and set against HSE06's band edges", "program": "VASP 6.6.1, with our DFT code for the band edges and the permittivity, and pydefect 0.10.1 for the correction"}, "notes": ["Charges from +1 to −3 were calculated, in a supercell of 112 atoms whose images lie 13.1 Å apart. There, at one mean-value k-point, away from Γ, VASP relaxed 21 defect structures with PBEsol, and then, with r²SCAN, the best at each charge that the defect held. A relaxation stops, often at its first step in the second functional, once it is predicted to gain under 4 meV more in the first or 8 meV in the second, and that gain is counted. One that runs out of steps may have up to 50 meV left. The size correction (after Kumagai and Oba) uses a static permittivity of 17 to 20 by axis.", "Aligned by the mean electrostatic potential, HSE06's valence-band top lies 0.53 eV below r²SCAN's, and its conduction-band bottom 0.03 eV below r²SCAN's, whose gap is 1.65 eV with the supercell's settings. Unless it is said below, a deep level stays put while those edges move, so its depth changes by that edge's shift.", "Only the nearest neighbours are listed, so longer bonds may be left out.", "The remaining notes are on the crystal's structure and ground state.", "The gap in r²SCAN is typically 20 to 30% too narrow, by our tests."], "caution": "Some of these results are doubtful; see the notes after them.", "structure": {"cell": {"a": 11.555, "b": 6.565, "c": 13.832}, "sites": [["Sr", "4c", 0, 0.0624, 0.25], ["Sr", "8d", 0.0383, 0.2367, 0.5211], ["Sr", "8d", 0.205, 0.3914, 0.1228], ["Sr", "8d", 0.2253, 0.3555, 0.8741], ["Ge", "4c", 0, 0.5725, 0.25], ["N", "8d", 0.0448, 0.4043, 0.3559], ["N", "8d", 0.1264, 0.2572, 0.7091], ["N", "8d", 0.1661, 0.0945, 0.9975]], "relaxed_in": "r²SCAN", "starting_structure": "a measured one from the Crystallography Open Database"}, "values": {"host_band_gap_eV": 2.15, "stable_charges": null, "transition_levels": [{"charges": "+1/-1", "above_valence_band_eV": null, "below_conduction_band_eV": null}], "formation_energy_with_fermi_level_at_valence_band_top_eV": {"+1": null, "-1": 6.45, "-2": 8.65, "-3": 11.15}, "formation_energy_with_fermi_level_in_mid_gap_eV": null, "growth_for_these_energies": {"chemical_potentials_from_elements_at_0_K_eV": {"N": -0.97, "Ge": -1.08}, "in_equilibrium_with": ["solid Sr₂N from the Materials Project", "solid Sr₃GeN₃ from OQMD"]}}, "ground_state": {"method": "r²SCAN", "program": "our DFT code", "energy_above_hull_meV_per_atom": 0, "magnetic_order": "none"}, "notes_on_the_results": {"notes": ["At a charge of +1, it has 3 N at 1.37 Å, where Ge had 4 N at 1.92 Å (of which 1 N is now 3.16 Å away), and lies 0.8 Å off the site. At a charge of −1, it has 2 N at 1.34 Å, where Ge had 4 N at 1.92 Å (of which 2 N are now 3.09 to 3.49 Å away), and lies 1.2 Å off the site, and 2 N atoms have moved 0.7 to 0.8 Å away from the defect's site.", "At a charge of −3 it or the atoms near it can rearrange, but the best such structure that was found misses being stable by 0.40 eV where it comes nearest: it has 2 N at 1.50 Å, where Ge had 4 N at 1.92 Å (of which 2 N are now 3.21 to 3.42 Å away), and lies 1.2 Å off the site, and one Sr atom has moved 1.4 Å towards the defect's site.", "By these energies the crystal can't form from N₂ at 1000 K and 1 bar (−1.03 eV for N), so the growth that needs the least of that gas is taken, whether or not it is the best.", "The following capture's numbers are only for information, and aren't settled, since the energy of one of its two charges isn't. At a charge of 0 the defect can capture a hole from the valence-band top, which frees 1.69 eV. The atoms then move, by 2.1 amu^½ Å in mass-weighted distance, and give 0.50 eV to phonons, so the emission peaks at 1.20 eV. Of that relaxation, 0.16 eV is the correction for the cell's size, mostly for the ions' polarisation beyond it. The motion and its forces are only those within the cell. By the forces that set off that motion, the phonons' mean energy is 74 meV, and so the Huang–Rhys factor is 6.7. That makes the band 0.45 eV wide at half its height in the cold, and 0.48 eV at 300 K. The two states' parabolas cross 0.72 eV up, which is the classical barrier to capture without light. Any error in HSE06's gap passes into these energies. This capture is at the level (+1/0), 1.69 eV above the valence-band top and 0.46 eV below the conduction-band bottom. That isn't among the levels above, since the state at a charge of 0 misses being stable by 0.18 eV where it comes nearest. In that state the electron traps itself. 35% of its orbital is on one N, with 34% in all on three more N nearby. The first N's 3 bonds to N, of 1.37 Å, lengthen by 0.05 Å.", "A separate search, for the crystal's doping limits, found this defect lower, with a formation energy at the valence-band top of 2.28 eV at a charge of +2 and 3.12 eV at +1. So which charges are stable isn't settled, nor is any level or energy that this undercuts.", "These numbers aren't settled, and are only for information. The charges that came out stable are +1 and −1. With the Fermi level at the valence-band top, the formation energy came out at 3.42 eV at a charge of +1 and 5.11 eV at 0. Counted from the valence-band top, the runs put the level (+1/−1) at 1.52 eV. In mid-gap the formation energy came out at 4.49 eV."], "on_the_method": {"known_error": "This sort of defect wasn't checked systematically, but donors' levels deeper than 0.1 eV were 0.4 eV from measured ones on average, and anion vacancies' 0.6 eV; formation energies were 0.5 eV off for Schottky and Frenkel pairs, nearly all in halides, and a like calculation of neutral oxygen vacancies was 0.8 eV off."}}, "run_times": {"this_property": ["Our DFT code, r²SCAN single point (56 atoms, 8 k-points): 30 s on 4 vCPUs (AMD EPYC).", "Our DFT code, HSE06 single point with band energies (56 atoms, 6 k-points, bands at 1 k-point): 3.9 min on 32 vCPUs (AMD EPYC).", "Our DFT code, r²SCAN single point with band energies (56 atoms, 45 k-points, bands at 4 k-points): 21 s on 16 vCPUs (AMD EPYC).", "Our DFT code, r²SCAN DFPT Γ-point phonons, permittivity and Born charges with their ground state (56 atoms, 16 k-points, further k-points of its own for the field's response): 6.5 min on 16 vCPUs (AMD EPYC).", "pydefect, finite-size charge corrections, 26 runs: 1 to 4 s each on 4 vCPUs (AMD EPYC), summing to 63 s.", "Its runs, timed or not, include those on the perfect crystal, and any on an element, but not those behind its hull of competing phases."]}}